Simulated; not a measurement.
{"formula": "CoNi3Si4", "space_group": "P2_1/m", "property": "Bader charges", "method": {"name": "r²SCAN, with Bader's analysis of the density", "program": "our DFT code", "known_error": "In our tests on over 100 crystals, our DFT code's and VASP's mean charges of an element differed by 0.01 e in the median, and by about 0.3 e at most, in perchlorates, where our DFT code's match a calculation with all the electrons."}, "notes": ["A Bader charge is not an oxidation state: in a salt it's usually smaller, and in an alloy it also counts how the atoms share the space.", "Our own script averages the atoms' charges, and gives any maximum of the density on a bond between two like atoms of a non-metal or metalloid to those atoms.", "Electrons between the atoms, as in an electride, count as an atom's unless the density has a maximum there.", "The remaining notes are on the crystal's structure and ground state.", "r²SCAN puts the magnetic metals Cr, Fe and Co too low in energy beside many of their compounds, so one that has been made can seem unstable, most of all where that element is among its competing phases."], "structure": {"cell": {"a": 5.123, "b": 3.259, "c": 11.304, "beta": 90.16}, "sites": [["Co", "2e", 0.0051, 0.25, 0.1546], ["Ni", "2e", 0.0079, 0.25, 0.654], ["Ni", "2e", 0.506, 0.25, 0.0947], ["Ni", "2e", 0.507, 0.25, 0.5963], ["Si", "2e", 0.1712, 0.25, 0.9612], ["Si", "2e", 0.1805, 0.25, 0.4609], ["Si", "2e", 0.6812, 0.25, 0.2866], ["Si", "2e", 0.691, 0.25, 0.7926]], "relaxed_in": "r²SCAN", "starting_structure": "an ordered model of a disordered alloy, made by putting other elements into a structure from the Materials Project or the Crystallography Open Database and relaxing it with the learned potential PET-OMat"}, "values": {"mean_charges_e": {"Co": -0.58, "Ni": -0.51, "Si": 0.53}, "mean_basin_volumes_Å3": {"Co": 12.0, "Ni": 12.0, "Si": 11.6}}, "ground_state": {"method": "r²SCAN", "program": "our DFT code", "energy_above_hull_meV_per_atom": 9, "magnetic_order": "none"}, "run_times": {"this_property": ["Our DFT code, r²SCAN single point with Bader charges (16 atoms, 462 k-points): 43 s on 16 vCPUs (Intel Xeon)."]}}